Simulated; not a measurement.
{"formula": "K3PdF6", "space_group": "P2_1/c", "property": "refractive index and optical absorption", "method": {"name": "r²SCAN by independent particles, moved to HSE06's gap, without excitons, local fields, phonons or spin–orbit coupling", "program": "dft", "known_error": "We have no test on magnets, and in our tests on 54 other crystals with direct gaps over 1.2 eV, it missed the refractive index measured below the gap by 3% on average."}, "notes": ["The onsets share the error of HSE06's gap. In our one test on a magnet of a 4d or 5d metal HSE06's gap was about 2 eV wider than the measured one, and in 44 magnetic insulators of 3d metals it missed by 0.7 eV on average.", "Coordinates of k are in the reciprocal axes of the conventional cell.", "The remaining notes are on the crystal's structure and ground state.", "r²SCAN can choose the wrong magnetic order, or give one to a crystal that really has none."], "caution": "Some of these results are doubtful; see the notes after them.", "structure": {"cell": {"a": 6.11, "b": 6.499, "c": 10.524, "beta": 125.08}, "sites": [["K", "2a", 0, 0, 0], ["K", "4e", 0.2257, 0.0601, 0.7478], ["Pd", "2d", 0.5, 0, 0.5], ["F", "4e", 0.1997, 0.1716, 0.461], ["F", "4e", 0.2476, 0.7275, 0.4271], ["F", "4e", 0.3901, 0.0483, 0.2869]], "relaxed_in": "r²SCAN", "starting_structure": "a calculated one from the Alexandria database"}, "values": {"refractive_index_at_long_wavelengths": 1.51, "electronic_permittivity": 2.28, "refractive_index_at_589_nm": 1.53, "refractive_index_at_589_nm_by_polarisation": {"along b": 1.52, "nearly perpendicular to the bc plane": 1.53, "at 8° from c": 1.54}, "birefringence_at_long_wavelengths": 0.015, "birefringence_at_589_nm": 0.014, "abbe_number": 35, "onset_of_direct_absorption_at_1_per_μm_eV": 2.9, "onset_above_band_gap_eV": 0.12, "onset_of_direct_absorption_at_10_per_μm_eV": 5.98, "direct_absorption_at_589_nm_per_μm": 0, "efficiency_of_an_ideal_solar_cell_0.5_μm_thick_by_direct_absorption_percent": 1.1}, "ground_state": {"method": "r²SCAN", "program": "dft", "energy_above_hull_meV_per_atom": 8, "magnetic_order": "ferromagnetic", "kind_of_order_is_decided_in_this_method": false}, "notes_on_the_results": {"notes": ["Every transition is moved up by 1.78 eV, which makes the least direct gap 2.85 eV, as in HSE06. The band gap in HSE06 is 2.79 eV, and without phonons nothing is absorbed between the two.", "The transition across r²SCAN's least direct gap, at a point near k = (0.23, 0.21, −0.19), is forbidden or nearly so: its Kane energy 2|p|²/m is under 0.01 eV. No transition at that point up to 3.0 eV higher has a mean Kane energy of 1 eV.", "Some polarisation reaches 1 per μm at 2.89 eV, but from 2.97 to 4.29 eV none does, and only at 4.68 eV do they all. The first polarisation lies along b and the last along b, 0° apart. In between, the strongest absorption falls back to 0.00 per μm, at 3.15 eV.", "Up to 10 eV, the mean ε₂, smoothed by 0.1 eV, has peaks of 2.8 at 6.2 eV, 4.1 at 7.4 eV and 4.0 at 7.9 eV.", "Sunlight (AM1.5G) offers 3.2 mA/cm² above the band gap of 2.79 eV, of which a film 500 nm thick on a mirror, with no reflection at its front, absorbs 0.5 by direct transitions. With only the radiative loss of a perfect absorber with that gap, a film's efficiency would be 1.1%. That is as uncertain as the absorption near the edge.", "The shift exceeds the gap that it corrects, so the strength of the absorption near the edge is uncertain. Where that absorption is strong, the index is uncertain too, even at long wavelengths. In a magnet one shift for all transitions is crude, and those within an ion's own shell, which colour many such crystals, are missing.", "A weaker band lies below the main absorption, and the onset at 1 per μm may be either's.", "The remaining notes are on the crystal's structure and ground state.", "The magnetic order is undecided, since the lowest states are too close to rank with confidence.", "The gap depends on the order: in r²SCAN and on the same k-points, another state, with opposed spins and no net moment, has a gap that is 0.10 eV wider.", "Without a U, the gap in r²SCAN of a compound with moments on an open d shell can be several times too narrow."]}, "run_times": {"this_property": ["HSE06 single point with band energies (20 atoms, 24 k-points, bands at 6 k-points, spin-polarised): 75 s on 16 vCPUs (AMD EPYC).", "r²SCAN single point with independent-particle optics (20 atoms, 108 k-points, 167 bands, k·p interpolation between the k-points, spin-polarised): 37 s on 16 vCPUs (AMD EPYC).", "r²SCAN single point with independent-particle optics (20 atoms, 108 k-points, 1 k-point for the optics, 38 empty bands, spin-polarised): 33 s on 16 vCPUs (AMD EPYC).", "Together these used 39 vCPU-minutes."]}}